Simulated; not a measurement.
{"formula": "Ti4PdZn", "space_group": "P4/mmm", "property": "Bader charges", "method": {"name": "r²SCAN, with Bader's analysis of the density", "program": "our DFT code", "known_error": "In our tests on over 100 crystals, our DFT code's and VASP's mean charges of an element differed by 0.01 e in the median, and by about 0.3 e at most, in perchlorates, where our DFT code's match a calculation with all the electrons."}, "notes": ["A Bader charge is not an oxidation state: in a salt it's usually smaller, and in an alloy it also counts how the atoms share the space.", "Our own script averages the atoms' charges, and gives any maximum of the density on a bond between two like atoms of a non-metal or metalloid to those atoms.", "Electrons between the atoms, as in an electride, count as an atom's unless the density has a maximum there."], "caution": "Some of these results are doubtful; see the notes after them.", "structure": {"cell": {"a": 3.068, "c": 10.188}, "sites": [["Ti", "2g", 0, 0, 0.3365], ["Ti", "2h", 0.5, 0.5, 0.1643], ["Pd", "1a", 0, 0, 0], ["Zn", "1d", 0.5, 0.5, 0.5]], "relaxed_in": "r²SCAN", "starting_structure": "a calculated one, made by putting other elements into a structure from the Materials Project or the Crystallography Open Database and relaxing it with the learned potential PET-OMat"}, "values": {"mean_charges_e": {"Ti": null, "Pd": -1.48, "Zn": -1.12}, "mean_basin_volumes_Å3": {"Ti": 13.2, "Pd": 21.6, "Zn": 19.2}, "electrons_outside_the_atoms_per_formula_unit": null}, "ground_state": {"method": "r²SCAN", "program": "our DFT code", "energy_above_hull_meV_per_atom": 0, "magnetic_order": "none"}, "notes_on_the_results": {"notes": ["The density has maxima away from the nuclei, whose 0.51 electrons per formula unit belong to no atom.", "Some are so faint that a small change of the density could remove them. Ti has +0.78 e with them and about +0.65 without, so its charge is not settled.", "The basins leave out 2% of the cell, where the density is under 0.001 electrons per bohr³ or belongs to no atom."]}, "run_times": {"this_property": ["Our DFT code, r²SCAN single point with Bader charges (6 atoms, 972 k-points): 29 s on 4 vCPUs (AMD EPYC)."]}}